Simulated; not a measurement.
{"formula": "Ca2IrAuC", "space_group": "P4/mmm", "property": "Bader charges", "method": {"name": "r²SCAN, with Bader's analysis of the density", "program": "our DFT code", "known_error": "In our tests on over 100 crystals, our DFT code's and VASP's mean charges of an element differed by 0.01 e in the median, and by about 0.3 e at most, in perchlorates, where our DFT code's match a calculation with all the electrons."}, "notes": ["A Bader charge is not an oxidation state: in a salt it's usually smaller, and in an alloy it also counts how the atoms share the space.", "Our own script averages the atoms' charges, and gives any maximum of the density on a bond between two like atoms of a non-metal or metalloid to those atoms.", "Electrons between the atoms, as in an electride, count as an atom's unless the density has a maximum there.", "The values leave out spin–orbit coupling."], "values": {"mean_charges_e": {"Ca": 1.45, "Ir": -0.51, "Au": -1.1, "C": -1.28}, "mean_basin_volumes_Å3": {"Ca": 13.3, "Ir": 26.6, "Au": 33.5, "C": 13.3}}, "structure": {"cell": {"a": 5.123, "c": 3.807}, "sites": [["Ca", "2e", 0, 0.5, 0.5], ["Ir", "1a", 0, 0, 0], ["Au", "1c", 0.5, 0.5, 0], ["C", "1b", 0, 0, 0.5]], "relaxed_in": "r²SCAN", "starting_structure": "a calculated one from the Alexandria database"}, "ground_state": {"method": "r²SCAN", "program": "our DFT code", "energy_above_hull_meV_per_atom": 47, "magnetic_order": "none"}, "run_times": {"this_property": ["Our DFT code, r²SCAN single point with Bader charges (5 atoms, 882 k-points): 11 s on 4 vCPUs (AMD EPYC)."]}}